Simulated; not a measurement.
{"formula": "Tl4SeClF", "space_group": "P2_1/m", "property": "orbital make-up of the electronic states", "method": {"name": "r²SCAN+rVV10, with Löwdin's projections of the states", "program": "our DFT code", "known_error": "In our tests on 61 crystals, our DFT code and VASP agreed within 0.05 eV on a centre and 1 point on a share nine times in ten, but another choice of orbitals often changes a share by 10 to 60% of itself, and typically moves a centre by 0.1 eV, or by 0.3 for an early metal's d and 0.7 for a metal's p."}, "notes": ["Our DFT code projects the states on free atoms' orbitals, made orthogonal by Löwdin's method, and our own script averages over energy, so counts and shares are approximate.", "A shell's centre is the mean energy of the middle 80% of its filled states, over all its element's atoms, and its marks are the means around their 10% and 90% points. Its count includes its share of the bonds, so a formally empty shell has one too.", "What a shell has below the lowest energy that is counted, as in the 2s bands of N, O and F, is left out, so its count can be short.", "Energies are from the valence-band top, and states are counted down to −12 eV, or −17 for Tl 6s. A shell may have gaps between its marks, so its centre is a mean and needn't be a level. Weight in a distant band can pull a mark far out, and the centre too.", "The shares of the highest filled and the lowest empty state are means over any states that are degenerate with them. Those within 0.3 eV can differ, since a flatter band nearby can outweigh that state.", "The rest of the states lies in shells that aren't named, such as most elements' outer s, or in no orbital, as between the atoms.", "These states are calculated without spin–orbit coupling, which would split Se 4p and Tl 6p.", "The remaining notes are on the crystal's structure and ground state.", "Without spin–orbit coupling, the gap in r²SCAN+rVV10 of a halide of Tl or Pb is typically about 10% too narrow.", "With spin–orbit coupling a gap in r²SCAN+rVV10 is usually too narrow, so it needn't be nearer the real one than the gap without."], "structure": {"cell": {"a": 6.841, "b": 6.874, "c": 9.002, "beta": 110.56}, "sites": [["Tl", "2e", 0.0877, 0.25, 0.4109], ["Tl", "2e", 0.0916, 0.25, 0.8802], ["Tl", "4f", 0.4393, 0.013, 0.248], ["Se", "2e", 0.7498, 0.25, 0.5471], ["Cl", "2e", 0.7382, 0.25, 0.0744], ["F", "2e", 0.3028, 0.25, 0.7103]], "relaxed_in": "r²SCAN+rVV10", "starting_structure": "a calculated one from the Alexandria database"}, "values": {"filled_shells": {"Tl 6s": {"electrons_per_atom": 1.8, "centre_eV": -4.59, "lower_mark_eV": -6.7, "upper_mark_eV": -1.2}, "Tl 6p": {"electrons_per_atom": 0.8, "centre_eV": -3.39, "lower_mark_eV": -6.7, "upper_mark_eV": -0.9}, "Se 4p": {"electrons_per_atom": 4.5, "centre_eV": -1.6, "lower_mark_eV": -4.8, "upper_mark_eV": -0.5}, "Cl 3p": {"electrons_per_atom": 5.5, "centre_eV": -2.89, "lower_mark_eV": -4.4, "upper_mark_eV": -1.9}, "F 2p": {"electrons_per_atom": 5.6, "centre_eV": -4.87, "lower_mark_eV": -6.4, "upper_mark_eV": -3.1}}, "shares_within_0.3_eV_of_the_valence_band_top_percent": {"Se 4p": 51, "Tl 6s": 26, "Tl 6p": 14, "Cl 3p": 7, "F 2p": 1, "the rest": 1}, "shares_within_0.3_eV_of_the_conduction_band_bottom_percent": {"Tl 6p": 80, "Tl 6s": 5, "F 2p": 2, "Se 4p": 2, "Cl 3p": 1, "the rest": 10}, "shares_of_the_highest_filled_state_percent": {"Se 4p": 49, "Tl 6s": 27, "Tl 6p": 12, "Cl 3p": 9, "F 2p": 1, "the rest": 1}, "shares_of_the_lowest_empty_state_percent": {"Tl 6p": 84, "Tl 6s": 4, "F 2p": 1, "Se 4p": 1, "Cl 3p": 1, "the rest": 9}}, "ground_state": {"method": "r²SCAN+rVV10", "program": "our DFT code", "energy_above_hull_meV_per_atom": 59, "magnetic_order": "none"}, "run_times": {"this_property": ["Our DFT code, r²SCAN+rVV10 single point with density of states (14 atoms, 48 k-points, 504-point k-mesh for the density of states): 21 s on 16 vCPUs (AMD EPYC)."]}}